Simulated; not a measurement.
{"formula": "Ba7B4Se13", "space_group": "C2/c", "property": "effective masses", "method": {"name": "r²SCAN+rVV10 without spin–orbit coupling or phonons, as the bare bands' conductivity masses, averaged over each edge's carriers at 300 K", "program": "The DFT code and BoltzTraP2 26.3.1", "known_error": "We have no test on bands as narrow as its holes', whose masses depend strongly on the functional, and whose real carriers often hop as small polarons, while in our tests the electrons' masses of 12 semiconductors were 8% off HSE06's."}, "notes": ["A carrier's mass is the harmonic mean over directions.", "The distance to the next band is the least at one k-point, among the states within 0.1 eV of the edge.", "A density-of-states mass gives the effective density of states at 300 K, and can lie under the conductivity mass where a band isn't parabolic.", "Coordinates of k are in the reciprocal axes of the conventional cell.", "The remaining notes are on the crystal's structure and ground state.", "The gap in r²SCAN+rVV10 is typically 20 to 30% too narrow, by our tests."], "values": {"electron_mass_mₑ": 2.7, "electron_masses_by_direction_mₑ": {"normal to the ab plane": 1.6, "along b": 4.2, "along a": 4.4}, "electron_density_of_states_mass_mₑ": 3.2, "effective_density_of_conduction_states_at_300_K_per_cm3": 1.5e+20, "conduction_bottom_at": "near k = (0.33, 1, 0)", "distance_to_the_next_conduction_band_eV": 0.02, "hole_mass_mₑ": 6.8, "hole_masses_by_direction_mₑ": {"at 2° from [101]": 4.9, "along b": 8.3, "at 2° from [10−1]": 8.8}, "hole_density_of_states_mass_mₑ": 6.0, "effective_density_of_valence_states_at_300_K_per_cm3": 3.7e+20, "valence_top_at": "near k = (0.11, 0, 0)", "distance_to_the_next_valence_band_eV": 0.0}, "structure": {"cell": {"a": 10.5, "b": 25.007, "c": 10.506, "beta": 90.13}, "sites": [["Ba", "4e", 0, 0.0035, 0.25], ["Ba", "4e", 0, 0.5063, 0.25], ["Ba", "4e", 0, 0.8329, 0.25], ["Ba", "8f", 0.1066, 0.3282, 0.0291], ["Ba", "8f", 0.2211, 0.1739, 0.3567], ["B", "8f", 0.0996, 0.1162, 0.0683], ["B", "8f", 0.1795, 0.3879, 0.3503], ["Se", "4e", 0, 0.7055, 0.25], ["Se", "8f", 0.0502, 0.0805, 0.5008], ["Se", "8f", 0.0968, 0.1954, 0.0627], ["Se", "8f", 0.0976, 0.4255, 0.4906], ["Se", "8f", 0.1861, 0.3083, 0.346], ["Se", "8f", 0.2401, 0.0784, 0.1502], ["Se", "8f", 0.2451, 0.424, 0.2]], "relaxed_in": "r²SCAN+rVV10", "starting_structure": "a measured one from the Crystallography Open Database"}, "ground_state": {"method": "r²SCAN+rVV10", "program": "dft", "energy_above_hull_meV_per_atom": 0, "magnetic_order": "none"}, "run_times": {"this_property": ["r²SCAN+rVV10 single point with band energies, 7 runs (48 atoms, 12 k-points): from 14 s (bands at 2 k-points) to 8.5 min (bands at 320 k-points) on 16 vCPUs (AMD EPYC), summing to 24 min.", "BoltzTraP2, band interpolation and Boltzmann transport (48 atoms, 18 bands, 406 irreducible k-points): 7 s on 4 vCPUs (AMD EPYC).", "Together these used 6.3 vCPU-hours."]}}